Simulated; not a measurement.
{"formula": "Ag2ZnSiO4", "space_group": "Pc", "property": "relaxed structure and formation energy", "method": {"name": "r²SCAN", "program": "dft", "known_error": "On oxides and halides in our tests, it missed measured formation enthalpies by 0.07 eV per atom and volumes by 1% on average. Its competing phases and elements may have used any of our builds. Put on one zero, their energies agreed within 0.13 meV per atom in nine of ten, but about one magnetic run in fifty ended in another state."}, "notes": ["A learned potential took the relaxation's first steps, and DFT finished it. No distortion of lower symmetry was looked for, except any that an order of spins or orbitals brings, so the crystal may be unstable against one.", "The hull is built from a list of measured and predicted phases of these elements, in the same method. Most of those were relaxed by a learned potential and then loosely by DFT, which in a few left the potential's cell as it was.", "In our tests the cohesive energies of 22 transition metals missed by 0.4 eV per atom on average, and a compound carries its elements' errors in proportion.", "A label such as Ag1 counts that element's sites, in the structure's order.", "The formation energy is relative to fcc Ag, hcp Zn, diamond Si and O₂ molecules.", "Our list of phases has no other structure of this formula, so none was compared.", "r²SCAN puts Cu's and Ag's filled d levels too high, so such a compound's gap is typically 0.8 to 1.5 eV too narrow, and can close."], "structure": {"cell": {"a": 5.467, "b": 5.456, "c": 8.774, "beta": 127.51}, "sites": [["Ag", "2a", 0, 0.1995, 0], ["Ag", "2a", 0.2197, 0.2981, 0.7356], ["Zn", "2a", 0.4809, 0.1914, 0.4924], ["Si", "2a", 0.7343, 0.3115, 0.2442], ["O", "2a", 0.0648, 0.2894, 0.2816], ["O", "2a", 0.4742, 0.1536, 0.0517], ["O", "2a", 0.6248, 0.4017, 0.7112], ["O", "2a", 0.7692, 0.2069, 0.4313]], "relaxed_in": "r²SCAN", "before_relaxation": {"source": "a measured one from the Crystallography Open Database", "space_group": "Pc", "cell": {"a": 5.42, "b": 5.497, "c": 8.799, "beta": 127.58}, "sites": [["Ag", "2a", 0, 0.198, 0], ["Ag", "2a", 0.249, 0.3, 0.75], ["Zn", "2a", 0.5, 0.192, 0.5], ["Si", "2a", 0.773, 0.302, 0.252], ["O", "2a", 0.101, 0.295, 0.299], ["O", "2a", 0.505, 0.15, 0.066], ["O", "2a", 0.64, 0.413, 0.712], ["O", "2a", 0.801, 0.212, 0.45]]}}, "values": {"formation_energy_eV_per_atom": -1.602, "energy_above_hull_meV_per_atom": 15, "cohesive_energy_eV_per_atom": 4.51, "band_gap_eV": 1.05, "gap_is_direct": false, "least_direct_gap_eV": 1.14, "density_g_per_cm3": 5.97, "volume_Å3_per_atom": 12.98, "magnetic_order": "none", "dimensions_of_bonding": 3, "is_polar": true, "nearest_neighbours_Å": {"Si–O": 1.63, "Zn–O": 1.94, "Ag–O": 2.33}, "neighbours": {"Ag1": "4 O at 2.33 to 2.44 Å, 3 Ag (1 at 3.17, 1 at 3.19 and 1 at 3.24 Å) and 4 Si at 3.21 to 3.31 Å [AgO₄ tetrahedron, angles 100 to 121°]", "Ag2": "4 O at 2.33 to 2.52 Å and 3 Ag (1 at 3.17, 1 at 3.19 and 1 at 3.24 Å) [AgO₄, with angles of 97 to 137°]", "Zn": "4 O (2 at 1.94, 1 at 1.95 and 1 at 1.96 Å) [ZnO₄ tetrahedron, angles 105 to 114°]", "Si": "4 O (1 at 1.63 and 3 at 1.64 Å) [SiO₄ tetrahedron]", "O1, O2, O3 and O4": "1 Si at 1.63 to 1.64 Å, 1 Zn at 1.94 to 1.96 Å (Si–O–Zn 129 to 136°) and 2 Ag at 2.33 to 2.52 Å"}, "shortest_distances_of_other_pairs_Å": {"Ag–Zn": 3.21, "Zn–Si": 3.23}, "lowest_mixture_of_other_formulas": [{"formula": "Ag4SiO4", "space_group": "P4_2/n", "share_of_atoms": 0.562, "formation_energy_eV_per_atom": -1.114, "structure_is_from": "the Materials Project"}, {"formula": "Zn2SiO4", "space_group": "R-3", "share_of_atoms": 0.438, "formation_energy_eV_per_atom": -2.263, "structure_is_from": "the Materials Project"}], "energy_above_that_mixture_meV_per_atom": 15}, "measured": ["Measured at an unlisted temperature: a = 5.420 Å, b = 5.497 Å, c = 8.799 Å and β = 127.58° (Vaivars, Solid State Ionics, 1995; COD 1509701). The relaxed volume is 0.1% smaller. In the measured cell, the relaxed fractional coordinates put every atom within 0.11 Å of its measured place.", "Measured: volume 12.98 Å³/atom (diffraction)."], "notes_on_the_results": {"notes": ["Through its 4 O, each Ag shares corners with 4 Ag (Ag–O–Ag 82 to 92°), 4 Zn and 4 Si. Through its 4 O, Zn shares corners with 8 Ag and 4 Si. Through its 4 O, Si shares corners with 8 Ag and 4 Zn.", "The relaxed crystal is itself among the listed phases, one from the Materials Project, and the Materials Project or the COD lists a sample in its space group.", "No lower state came from starting with parallel or opposed spins.", "The band gap is indirect, from the zone-boundary point k = (0.5, 0, 0) to Γ. The least direct gap lies at Γ. Here k is in the reciprocal axes of the conventional cell."]}, "run_times": {"relaxation_and_ground_state": ["r²SCAN single point, 4 runs (16 atoms): from 13 s (36 k-points, light settings) to 68 s (200 k-points) on 4 vCPUs, summing to 2.2 min.", "r²SCAN relaxation (16 atoms, 48 k-points, 7 steps): 36 s on 4 vCPUs (Intel Xeon 6975P-C).", "r²SCAN single point with band energies (16 atoms, 54 k-points, bands at 103 k-points): 19 s on 16 vCPUs (Intel Xeon).", "r²SCAN single point with band energies, 2 runs (16 atoms, 54 k-points): 17 s (bands at 44 k-points) and 17 s (bands at 25 k-points) on 4 vCPUs (Intel Xeon 6975P-C).", "Together these used 18 vCPU-minutes."]}}